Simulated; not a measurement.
{"formula": "Sc3Mg12Ag", "space_group": "P4/mmm", "property": "magnetic moments under pressure", "method": {"name": "r²SCAN, from cells of slightly less and more volume with the shape and atoms relaxed, at 0 K", "program": "dft", "known_error": "In our tests of r²SCAN on three strongly magnetic metals, the net moment's fall with pressure was within 12% of the measured one in two of them, but three times too small in YFe₂, and in 29 crystals whose d ln m/d ln V was 1 or more, another meta-GGA found no magnetic order in half, and typically differed by a factor of two in the rest."}, "caution": "The crystal's structure or ground state is in some doubt; see the notes after the results.", "structure": {"cell": {"a": 4.53, "c": 17.267}, "sites": [["Sc", "1a", 0, 0, 0], ["Sc", "2g", 0, 0, 0.2587], ["Mg", "1c", 0.5, 0.5, 0], ["Mg", "1d", 0.5, 0.5, 0.5], ["Mg", "2h", 0.5, 0.5, 0.2626], ["Mg", "4i", 0, 0.5, 0.1299], ["Mg", "4i", 0, 0.5, 0.389], ["Ag", "1b", 0, 0, 0.5]], "relaxed_in": "r²SCAN", "starting_structure": "a calculated one from the Alexandria database"}, "values": {"log_moment_slope_with_log_volume": 0.48, "hydrostatic_bulk_modulus_GPa": 46.4}, "ground_state": {"method": "r²SCAN", "program": "dft", "energy_above_hull_meV_per_atom": 18, "magnetic_order": "antiferromagnetic"}, "notes_on_the_results": {"notes": ["With 2% less and more volume (steps of 0.02 in ln V), and the shape and atoms relaxed, in the same magnetic order, the pressure changes by +0.96 and −0.89 GPa, which is a bulk modulus of 46.4 GPa. Each 1% of volume changes a by 0.31% and c by 0.38%.", "The integral of the spin density's size, which is 0.24 μB per atom, changes by −0.92% when squeezed and by +1.00% when stretched, so d ln m/d ln V is 0.48.", "The remaining notes are on the crystal's structure and ground state.", "Only some starts reach its moments, and DFT often gives such a metal moments that the real one lacks, so this one's may not be real."]}, "run_times": {"this_property": ["r²SCAN relaxation in a fixed cell, 7 runs (32 atoms, 128 k-points, spin-polarised): from 35 s (1 step) to 84 s (3 steps) on 16 vCPUs, summing to 6.9 min."]}}